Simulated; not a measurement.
{"formula": "BiMg2ZrO6", "space_group": "R3", "property": "Bader charges", "method": {"name": "r²SCAN, with Bader's analysis of the density", "program": "our DFT code", "known_error": "In our tests on over 100 crystals, our DFT code's and VASP's mean charges of an element differed by 0.01 e in the median, and by about 0.3 e at most, in perchlorates, where our DFT code's match a calculation with all the electrons."}, "notes": ["Sites are numbered by element in the order of the structure's list, and are given only where an element's atoms differ by 0.05 e or more.", "A Bader charge is not an oxidation state: in a salt it's usually smaller, and in an alloy it also counts how the atoms share the space.", "Our own script averages the atoms' charges, and gives any maximum of the density on a bond between two like atoms of a non-metal or metalloid to those atoms.", "The values leave out spin–orbit coupling.", "The remaining notes are on the crystal's structure and ground state.", "r²SCAN can choose the wrong magnetic order, or give one to a crystal that really has none."], "caution": "The crystal's structure or ground state is in some doubt; see the notes after the results.", "values": {"mean_charges_e": {"Bi": 2.17, "Mg": 1.76, "Zr": 2.65, "O": -1.39}, "charges_of_unlike_sites_e": {"O1": -1.42, "O2": -1.36}, "mean_basin_volumes_Å3": {"Bi": 15.6, "Mg": 4.7, "Zr": 10.5, "O": 14.1}}, "structure": {"cell": {"a": 5.389, "c": 14.334}, "sites": [["Bi", "3a", 0, 0, 0], ["Mg", "3a", 0, 0, 0.2135], ["Mg", "3a", 0, 0, 0.7162], ["Zr", "3a", 0, 0, 0.5035], ["O", "9b", 0.029, 0.6708, 0.7804], ["O", "9b", 0.0612, 0.364, 0.2777]], "relaxed_in": "r²SCAN", "starting_structure": "a calculated one from the Alexandria database"}, "ground_state": {"method": "r²SCAN", "program": "our DFT code", "energy_above_hull_meV_per_atom": 82, "magnetic_order": "ferromagnetic", "kind_of_order_is_decided_in_this_method": false}, "notes_on_the_results": {"notes": ["The remaining notes are on the crystal's structure and ground state.", "The magnetic order is undecided, since the lowest states are too close to rank with confidence.", "The gap depends on the order: in r²SCAN and on the same k-points, another state, with opposed spins and no net moment, has a gap that is 0.19 eV wider.", "In r²SCAN, a gap as narrow as this crystal's is often half the real one, or less.", "By the formula's charges, its Bi has a partly filled s shell, so in the real crystal those ions may split into two valences, and have no moments. In our tests the lowest forms of BaBiO₃, SrBiO₃ and BiO₂ had two Bi sites and no moments."]}, "run_times": {"this_property": ["Our DFT code, r²SCAN single point with Bader charges (10 atoms, 392 k-points, spin-polarised): 25 s on 16 vCPUs (AMD EPYC)."]}}